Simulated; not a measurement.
{"formula": "C12H20AuF6N4Sb", "space_group": "P-1", "property": "relaxed structure and formation energy", "method": {"name": "r²SCAN+rVV10", "program": "dft", "known_error": "On molecular and organic crystals with hydrogen in our tests, none with a Hubbard U, it put 14 formation energies 0.1 eV per atom below their measured enthalpies, and made volumes 5% too small, on average. Its competing phases and elements may have used any of our builds. Put on one zero, their energies agreed within 0.13 meV per atom in nine of ten, but about one magnetic run in fifty ended in another state."}, "notes": ["The values with spin–orbit coupling rest on a further run, with no atom moved. All the others leave it out.", "The hull is built from a list of measured and predicted phases of these elements, in the same method. Most of those were relaxed by a learned potential and then loosely by DFT, which in a few left the potential's cell as it was.", "In our tests the cohesive energies of 22 transition metals missed by 0.4 eV per atom on average, and a compound carries its elements' errors in proportion.", "The formation energy leaves out zero-point energy, which matters with so much hydrogen.", "The cohesive energy is relative to free atoms, and not to free molecules.", "An organic compound can lie far above the hull and still keep, since its bonds change only over high barriers.", "The groups are judged by their atoms' distances, and leave out bonds to metals.", "A label such as N1 counts that element's sites, in the structure's order.", "Our list of phases has no other structure of this formula, so none was compared.", "In a crystal of molecules, the gap in r²SCAN+rVV10 was typically 35 to 45% narrower than by G₀W₀ in our tests."], "structure": {"cell": {"a": 7.155, "b": 7.652, "c": 8.169, "alpha": 87.02, "beta": 82.48, "gamma": 70.91}, "sites": [["N", "2i", 0.1162, 0.7337, 0.9339], ["N", "2i", 0.2014, 0.5958, 0.0399], ["H", "2i", 0.0373, 0.287, 0.4081], ["H", "2i", 0.0004, 0.9115, 0.6636], ["H", "2i", 0.2569, 0.502, 0.2758], ["H", "2i", 0.0346, 0.6934, 0.2643], ["H", "2i", 0.193, 0.7519, 0.5364], ["H", "2i", 0.3095, 0.3742, 0.6946], ["H", "2i", 0.2889, 0.2076, 0.1226], ["H", "2i", 0.2718, 0.7268, 0.2302], ["H", "2i", 0.5043, 0.2723, 0.1134], ["H", "2i", 0.5337, 0.845, 1.0547], ["Au", "1a", 0, 0, 0], ["Sb", "1f", 0.5, 0, 0.5], ["C", "2i", 0.0719, 0.7655, 0.6362], ["C", "2i", 0.1496, 0.6586, 0.7832], ["C", "2i", 0.1901, 0.6324, 0.2134], ["C", "2i", 0.2588, 0.4714, 0.7943], ["C", "2i", 0.2891, 0.4349, 0.9584], ["C", "2i", 0.393, 0.2586, 0.0399], ["F", "2i", 0.2642, 0.0644, 0.6506], ["F", "2i", 0.3634, 0.9471, 0.3351], ["F", "2i", 0.4341, 0.2502, 0.4278]], "relaxed_in": "r²SCAN+rVV10", "before_relaxation": {"source": "a measured one from the Crystallography Open Database", "space_group": "P-1", "cell": {"a": 7.45, "b": 7.938, "c": 8.481, "alpha": 89.04, "beta": 84.03, "gamma": 68.26}, "sites": [["N", "2i", 0.1225, 0.7349, 0.9396], ["N", "2i", 0.2016, 0.6025, 0.0449], ["H", "2i", 0.0085, 0.287, 0.391], ["H", "2i", 0.0168, 0.8865, 0.6819], ["H", "2i", 0.1193, 0.5774, 0.2755], ["H", "2i", 0.1199, 0.7746, 0.2341], ["H", "2i", 0.1934, 0.7416, 0.5735], ["H", "2i", 0.292, 0.3796, 0.728], ["H", "2i", 0.3199, 0.1818, 0.0374], ["H", "2i", 0.3207, 0.608, 0.2467], ["H", "2i", 0.3848, 0.2909, 0.1627], ["H", "2i", 0.4786, 0.7889, 0.9982], ["Au", "1a", 0, 0, 0], ["Sb", "1f", 0.5, 0, 0.5], ["C", "2i", 0.0827, 0.7575, 0.6529], ["C", "2i", 0.1533, 0.6531, 0.797], ["C", "2i", 0.1894, 0.6441, 0.2144], ["C", "2i", 0.253, 0.4688, 0.811], ["C", "2i", 0.2855, 0.4386, 0.9692], ["C", "2i", 0.3866, 0.2658, 0.0497], ["F", "2i", 0.2839, 0.0554, 0.6517], ["F", "2i", 0.3638, 0.9402, 0.3492], ["F", "2i", 0.4108, 0.2425, 0.4384]]}}, "values": {"formation_energy_eV_per_atom": -0.511, "energy_above_hull_meV_per_atom": 200, "cohesive_energy_eV_per_atom": 4.38, "band_gap_eV": 3.48, "gap_is_direct": false, "least_direct_gap_eV": 3.55, "density_g_per_cm3": 2.59, "volume_Å3_per_atom": 9.52, "magnetic_order": "none", "formation_energy_with_spin_orbit_eV_per_atom": -0.508, "band_gap_with_spin_orbit_eV": 3.41, "least_direct_gap_with_spin_orbit_eV": 3.47, "covalent_groups_of_non_metals_per_formula_unit": {"C6H10N2": 2}, "dimensions_of_bonding": 0, "is_polar": false, "nearest_neighbours_Å": {"H–C": 1.08, "N–C": 1.35, "Sb–F": 1.89, "N–Au": 2.01}, "neighbours": {"N1": "1 C at 1.35 Å, 1 N at 1.36 Å (C–N–N 107°) and 1 Au at 2.01 Å", "N2": "2 C at 1.35 and 1.45 Å and 1 N at 1.36 Å", "H1, H2, H3, H4, H5, H6, H7, H8, H9 and H10": "1 C at 1.08 to 1.09 Å", "Au": "2 N at 2.01 Å (180° apart) [2 more N at 2.98 Å]", "Sb": "6 F (2 at 1.89 and 4 at 1.90 Å) [SbF₆ octahedron]", "C1 and C6": "3 H at 1.09 Å and 1 C at 1.48 Å", "C2 and C5": "1 N at 1.35 Å and 2 C at 1.39 to 1.48 Å", "C3": "3 H at 1.09 Å and 1 N at 1.45 Å", "C4": "1 H at 1.08 Å and 2 C at 1.39 Å (C–C–C 107°)", "F1, F2 and F3": "1 Sb at 1.89 to 1.90 Å"}, "lowest_mixture_of_other_formulas": [{"formula": "NH4F", "space_group": "P-43m", "share_of_atoms": 0.364, "formation_energy_eV_per_atom": -0.962, "structure_is_from": "our own calculations"}, {"formula": "C", "share_of_atoms": 0.25}, {"formula": "(NH4)2SbF5", "space_group": "P2_1/m", "share_of_atoms": 0.242, "formation_energy_eV_per_atom": -1.366, "structure_is_from": "the Materials Project"}, {"formula": "CH4", "space_group": "I-43m", "share_of_atoms": 0.114, "formation_energy_eV_per_atom": -0.258, "structure_is_from": "the Materials Project"}, {"formula": "Au", "share_of_atoms": 0.019}, {"formula": "AuSb2", "space_group": "Pa-3", "share_of_atoms": 0.011, "formation_energy_eV_per_atom": -0.055, "structure_is_from": "the Materials Project"}], "energy_above_that_mixture_meV_per_atom": 200}, "measured": ["The calculation began from the structure of COD 7055270 (Chou et al., New J. Chem., 2016, doi:10.1039/C5NJ02860D).", "Measured: volume 10.53 Å³/atom (200 K, diffraction)."], "notes_on_the_results": {"notes": ["DFT reaches this structure both by itself and after a learned potential has taken the relaxation's first steps. No distortion of lower symmetry was looked for, except any that an order of spins or orbitals brings, so the crystal may be unstable against one.", "Its volume ends 10% smaller than in the measured structure from which it began. The calculation leaves out thermal and zero-point expansion.", "The strongest bonds, judged by their lengths, form separate AuC₁₂N₄H₂₀ and SbF₆ groups, and the shortest contact between those is H–F at 2.24 Å. Between atoms other than H it is C–F at 3.04 Å.", "The formation energy is relative to N₂ molecules, H₂ molecules, fcc Au, rhombohedral Sb, graphite and F₂ molecules.", "The NH₄F in the mixture lies 11 meV per atom below a measured form, which is in space group P6_3mc (COD 2107259).", "No moments survive from a start with parallel spins.", "The band gap is indirect, from the zone-boundary point k = (0.5, 0, 0.5) to the zone-boundary point k = (0, 0, 0.5). The least direct gap lies at the zone-boundary point k = (0.5, 0, 0). Here k is in the reciprocal axes of the conventional cell."]}, "run_times": {"relaxation_and_ground_state": ["The learned potential PET-MAD, first guess at the structure, which DFT may not use (44 atoms): 34 s on 4 vCPUs (Intel Xeon).", "r²SCAN+rVV10 single point, 3 runs (44 atoms): from 5 s (18 k-points) to 18 s (3×3×3 k-mesh, spin-polarised) on 16 vCPUs (AMD EPYC), summing to 36 s.", "r²SCAN+rVV10 relaxation, 5 runs (44 atoms): from 7 s (18 k-points, 2 steps) to 30 s (18 k-points, 15 steps) on 16 vCPUs, summing to 1.8 min.", "r²SCAN+rVV10 single point with band energies, 3 runs (44 atoms, 24 k-points): from 6 s (bands at 15 k-points) to 15 s (bands at 51 k-points) on 16 vCPUs (AMD EPYC), summing to 36 s.", "r²SCAN+rVV10+SOC single point with band energies (44 atoms, 18 k-points, bands at 13 k-points): 29 s on 16 vCPUs (AMD EPYC).", "Together these used 57 vCPU-minutes."]}}